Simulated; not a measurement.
{"formula": "CrSnTe3", "space_group": "P2_1/m", "property": "band gap", "method": {"name": "HSE06, without phonons or spin–orbit coupling", "program": "dft", "known_error": "In our tests HSE06 left no gap in two magnets that are measured to have one of about 1 eV or more."}, "notes": ["The calculation keeps the crystal's symmetry, so it could miss a gap that needs orbitals or charges to order, or atoms to pair.", "The remaining notes are on the crystal's structure and ground state.", "r²SCAN+rVV10 can give a metal moments that are too large, or that the real one lacks, and can choose the wrong order."], "caution": "The crystal's structure or ground state is in some doubt; see the notes after the results.", "values": {"band_gap_eV": 0.0}, "structure": {"cell": {"a": 7.201, "b": 4.07, "c": 9.908, "beta": 90.14}, "sites": [["Cr", "2e", 0.0761, 0.25, 0.3258], ["Sn", "2e", 0.4242, 0.25, 0.6982], ["Te", "2e", 0.067, 0.25, 0.8278], ["Te", "2e", 0.3777, 0.25, 0.1554], ["Te", "2e", 0.7842, 0.25, 0.5098]], "relaxed_in": "r²SCAN+rVV10", "starting_structure": "a calculated one from the Alexandria database"}, "ground_state": {"method": "r²SCAN+rVV10", "program": "dft", "energy_above_hull_meV_per_atom": 24, "band_gap_eV": 0.0, "band_gap_with_spin_orbit_eV": 0.0, "magnetic_order": "ferromagnetic", "kind_of_order_is_decided_in_this_method": false}, "notes_on_the_results": {"notes": ["Neither spin has a gap at the Fermi level in HSE06.", "The remaining notes are on the crystal's structure and ground state.", "The magnetic order is undecided, since the lowest states are too close to rank with confidence."]}, "run_times": {"this_property": ["HSE06 single point with band energies (10 atoms, 72 k-points, bands at 8 k-points, spin-polarised): 74 s on 16 vCPUs (AMD EPYC).", "HSE06 single point with band energies (10 atoms, 72 k-points, bands at 8 k-points, spin-polarised): 58 s on 32 vCPUs (AMD EPYC).", "PBEsol+U single point, 6 runs (10 atoms, 8 k-points, spin-polarised): 7 to 11 s each on 4 vCPUs, summing to 56 s.", "PBEsol+U search for the lowest filling of the orbitals (10 atoms, 8 k-points, spin-polarised, light settings): 20 s on 4 vCPUs (Intel Xeon).", "Together these used 56 vCPU-minutes."]}}